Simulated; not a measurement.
{"formula": "K3PbCu2F9", "space_group": "P-3m1", "property": "band gap", "method": {"name": "HSE06, without phonons or spin–orbit coupling", "program": "dft", "known_error": "In our tests on 44 magnetic insulators of 3d metals, HSE06 missed the measured gap, mostly an edge of absorption, by 0.7 eV on average, and was usually too wide."}, "notes": ["Spin–orbit coupling, which is left out, may narrow this gap.", "In our tests on 186 insulators with lead, it took 0.3 eV off the gap in the median, and up to 1.4.", "HSE06's band edges were sought on its k-mesh, at points where the ground state's bands lie at or near their edges, and where its own levels pointed to a narrower gap. So a place that symmetry doesn't fix is usually taken from those bands, and is only rough.", "Excitations within a partly filled d shell can absorb light far below this gap.", "HSE06 with spin–orbit coupling isn't set up here for magnets.", "Coordinates of k are in the reciprocal axes of the conventional cell.", "The remaining notes are on the crystal's structure and ground state.", "Without a U, r²SCAN can turn an insulating oxide or halide with moments into a metal.", "r²SCAN can give a metal moments that are too large, or that the real one lacks, and can choose the wrong order."], "caution": "Some of these results are doubtful; see the notes after them.", "structure": {"cell": {"a": 5.844, "c": 7.819}, "sites": [["K", "1a", 0, 0, 0], ["K", "2d", "1/3", "2/3", 0.276], ["Pb", "1b", 0, 0, 0.5], ["Cu", "2d", "1/3", "2/3", 0.8533], ["F", "3e", 0.5, 0, 0], ["F", "6i", 0.1733, 0.8267, 0.7057]], "relaxed_in": "r²SCAN", "starting_structure": "a calculated one from the Alexandria database"}, "values": {"band_gap_eV": 2.66, "gap_type": "direct", "valence_top_at": "near k = (0.49, 0, 0.5)", "conduction_bottom_at": "near k = (0.49, 0, 0.5)", "least_direct_gap_eV": 2.66, "band_gap_with_spin_orbit_eV": null, "sizes_of_the_largest_moments_within_atomic_spheres_μB": {"Cu": 0.85}}, "ground_state": {"method": "r²SCAN", "program": "dft", "energy_above_hull_meV_per_atom": 71, "band_gap_eV": 0.0, "band_gap_with_spin_orbit_eV": 0.0, "magnetic_order": "ferromagnetic"}, "notes_on_the_results": {"notes": ["Both edges belong to the minority spin.", "The conduction bands are as low at a point near k = (0.4, 0.2, 0.5), to within 0.01 eV.", "HSE06's state is the lower of two that were found with the d or f orbitals filled differently, by 79 meV per atom.", "The structure was relaxed as a metal's, since r²SCAN leaves it no gap.", "The remaining notes are on the crystal's structure and ground state.", "The Cu ions lie on a symmetry axis and, by a rough count from the net moment, may have their d level partly filled, and no run started from a Jahn–Teller distortion that alternates from ion to ion. So r²SCAN could have missed a gap that needs such a distortion, or an order of the orbitals or charges."]}, "run_times": {"this_property": ["HSE06 single point with band energies (15 atoms, 100 k-points, bands at 10 k-points, spin-polarised): 10 min on 16 vCPUs (Intel Xeon).", "PBEsol+U single point, 6 runs (15 atoms, 18 k-points, spin-polarised): 11 to 23 s each on 4 vCPUs (Intel Xeon), summing to 2.0 min.", "PBEsol+U search for the lowest filling of the orbitals (15 atoms, 18 k-points, spin-polarised, light settings): 5.0 min on 4 vCPUs (Intel Xeon).", "HSE06 single point with band energies, 3 runs (15 atoms, 100 k-points, spin-polarised): from 2.2 min (bands at 10 k-points) to 2.5 min (bands at 21 k-points) on 32 vCPUs (Intel Xeon), summing to 7.3 min.", "Together these used 7.2 vCPU-hours."]}}